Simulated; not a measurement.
{"formula": "TaSe2", "space_group": "Fmm2", "property": "electric field gradients and quadrupole couplings", "method": {"name": "r²SCAN+rVV10", "program": "dft", "known_error": "In our tests on 74 crystals, none a known magnet or with a U, 83 quadrupole couplings lay typically 10% from the measured ones, but small ones can be far off, and in four salts with nearly degenerate d orbitals Fe's Mössbauer splittings were mostly 1.6 to 3 times too large."}, "notes": ["The gradients are for atoms at rest. Vzz is the tensor's principal value of largest size. A coupling is the size of eQVzz/h, for the isotope's tabulated quadrupole moment Q (Stone, IAEA, INDC(NDS)-0833, 2021).", "Spin–orbit coupling is left out, which can move the gradients at and beside Ta. In our tests it moved some heavy elements' by next to nothing, and Bi's in Bi₂Se₃ by over half.", "The remaining notes are on the crystal's structure and ground state.", "The magnetic orders were compared without spin–orbit coupling, which is strong on Ta, and can change which is lowest.", "r²SCAN+rVV10 can choose the wrong magnetic order, or give one to a crystal that really has none."], "caution": "The crystal's structure or ground state is in some doubt; see the notes after the results.", "values": {"sites": {"Ta": {"Vzz_1e21_V_per_m2": -18.0, "asymmetry": 0.08, "Vzz_axis": "along b", "isotope": "181Ta", "quadrupole_coupling_size_MHz": 1378, "highest_NQR_line_MHz": 295}, "Se": {"Vzz_1e21_V_per_m2": -6.25, "asymmetry": 0.08}}}, "structure": {"cell": {"a": 3.463, "b": 13.163, "c": 5.955}, "sites": [["Ta", "4a", 0, 0, 0], ["Se", "8c", 0, 0.1266, 0.3329]], "relaxed_in": "r²SCAN+rVV10", "starting_structure": "a calculated one from the Open Quantum Materials Database"}, "ground_state": {"method": "r²SCAN+rVV10", "program": "dft", "energy_above_hull_meV_per_atom": 0, "magnetic_order": "antiferromagnetic"}, "notes_on_the_results": {"notes": ["By Löwdin's projections, Ta's d orbitals hold 3.87 electrons, and dxy + dx²−y² − (dxz + dyz)/2 − dz² is −0.03, with z along the axis of Vzz. These counts move charge from anions to cations, so they compare only between sites with like neighbours, and to about 0.03 electron. A positive imbalance makes Vzz more positive, but uneven p orbitals, which aren't counted, often outweigh it.", "The gradients are those of the magnetic state, whose order, uneven filling of the orbitals or slight distortion can give a site a gradient or an asymmetry that the structure's symmetry forbids. Where it makes a site's atoms differ, the largest is given. Vzz runs from −18.0 to −17.1 at Ta and from −6.25 to −5.90 at Se. An NQR line leaves out the hyperfine field of that order, which would split it.", "The remaining notes are on the crystal's structure and ground state.", "The crystal's relaxation moved far from the starting structure.", "The crystal's relaxation began in space group Cmm2 with 6 atoms in the primitive cell, and ended within 0.03 Å of the higher symmetry of space group Fmm2.", "Calculated moments can open a gap as narrow as this crystal's in one that is really a metal, as r²SCAN's do in TaSe₂, though a real gap may also be wider."]}, "run_times": {"this_property": ["r²SCAN+rVV10 single point with electric field gradients (12 atoms, 375 k-points, spin-polarised): 2.7 min on 16 vCPUs (Intel Xeon).", "r²SCAN+rVV10 single point (12 atoms, 375 k-points, spin-polarised): 2.9 min on 16 vCPUs (Intel Xeon).", "Together these used 90 vCPU-minutes."]}}